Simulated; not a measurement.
{"formula": "La6NiAu2", "space_group": "P2_1/c", "property": "electric field gradients and quadrupole couplings", "method": {"name": "r²SCAN", "program": "our DFT code", "known_error": "These runs use our DFT code's usual PAW data, as the ground state did."}, "notes": ["The gradients are for atoms at rest. Vzz is the tensor's principal value of largest size. A coupling is the size of eQVzz/h, for the isotope's tabulated quadrupole moment Q (Stone, IAEA, INDC(NDS)-0833, 2021). A site's number counts its element's sites in the structure's order.", "Spin–orbit coupling is left out, which can move the gradients at and beside Au. In our tests it moved some heavy elements' by next to nothing, and Bi's in Bi₂Se₃ by over half.", "At La1, La2, La3 and Ni, a coarser mesh of k-points may change the gradient by up to a quarter, or by 0.04 × 10²¹ V/m² where it is small.", "The gradients are those of the magnetic state, whose order, uneven filling of the orbitals or slight distortion can give a site a gradient or an asymmetry that the structure's symmetry forbids. Where it makes a site's atoms differ, the largest is given. An NQR line leaves out the hyperfine field of that order, which would split it."], "caution": "Some of these results are doubtful; see the notes after them.", "values": {"sites": {"La1": {"Vzz_1e21_V_per_m2": -7.24, "asymmetry": 0.5, "isotope": "139La", "quadrupole_coupling_size_MHz": 36.1, "highest_NQR_line_MHz": 7.53}, "La2": {"Vzz_1e21_V_per_m2": 7.75, "asymmetry": 0.33, "isotope": "139La", "quadrupole_coupling_size_MHz": 38.6, "highest_NQR_line_MHz": 8.18}, "La3": {"Vzz_1e21_V_per_m2": 6.85, "asymmetry": 0.96, "isotope": "139La", "quadrupole_coupling_size_MHz": 34.1, "highest_NQR_line_MHz": 6.59}, "Ni": {"Vzz_1e21_V_per_m2": 5.94, "asymmetry": 0.72, "isotope": "61Ni", "quadrupole_coupling_size_MHz": 23.3, "highest_NQR_line_MHz": 12.6}, "Au": {"Vzz_1e21_V_per_m2": 15.9, "asymmetry": 0.6, "Vzz_axis": "at 44° to its shortest bond (to La)", "isotope": "197Au", "quadrupole_coupling_size_MHz": 210, "highest_NQR_line_MHz": 111}}}, "structure": {"cell": {"a": 7.079, "b": 7.489, "c": 12.393, "beta": 120.06}, "sites": [["La", "4e", 0.119, 0.0242, 0.2581], ["La", "4e", 0.2439, 0.6806, 0.0678], ["La", "4e", 0.3655, 0.1873, 0.0608], ["Ni", "2a", 0, 0, 0], ["Au", "4e", 0.322, 0.1047, 0.7705]], "relaxed_in": "r²SCAN", "starting_structure": "a calculated one from the Alexandria database"}, "ground_state": {"method": "r²SCAN", "program": "our DFT code", "energy_above_hull_meV_per_atom": 43, "magnetic_order": "ferromagnetic", "kind_of_order_is_decided_in_this_method": false}, "notes_on_the_results": {"notes": ["The gradient at Au is less sure than the known error says. Those of linear gold(I) were 11 to 38% too small, and those of square-planar gold(III) up to 1.9 mm/s off, most of all where the measured one is near zero.", "The gradient at Ni is less sure than the known error says. In our repeats of gradients over 0.3 × 10²¹ V/m² that passed our other checks, our DFT code's and VASP's sizes differed by over a quarter at 17 of 48 sites of Ni, against 4% of the sites of most other elements.", "Where the asymmetry is near 1, Vzz's sign and axis say little.", "The remaining notes are on the crystal's structure and ground state.", "The magnetic order is undecided, since the lowest states are too close to rank with confidence. DFT often gives a metal weak moments that the real one lacks, so this one's may not be real."]}, "run_times": {"this_property": ["Our DFT code, r²SCAN single point with electric field gradients (18 atoms, 336 k-points, spin-polarised): 7.4 min on 16 vCPUs (Intel Xeon).", "Our DFT code, r²SCAN single point with electric field gradients on a coarser k-mesh as a check (18 atoms, 168 k-points, spin-polarised): 8.8 min on 16 vCPUs (Intel Xeon).", "Together these used 4.3 vCPU-hours."]}}